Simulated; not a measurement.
{"formula": "LaVO4", "space_group": "P2_1/c", "property": "the optical frequencies, with the atoms that move in each", "method": {"name": "lattice dynamics at Γ, starting from the crystal as relaxed in AM05", "program": "VASP 6.6.1", "run_in": "AM05", "as_run": ["VASP calculated the vibrations at Γ from displacements in AM05, for the relaxed crystal."], "in_general": "The harmonic frequencies at the zone centre of the primitive cell are calculated in the ground state's own method and magnetic order, for a metal or an insulator. They leave out the longitudinal shift, anharmonicity and the rest of the zone, so they can't show that a crystal is stable. Against 15 or more crystals' measurements, r²SCAN's and HSE06's highest frequency was typically 2 or 3% off, more if soft. Our DFT code gives the force constants, or VASP the forces on displaced atoms, from which our own scripts take them. The scripts impose the crystal's symmetry and the acoustic sum rule, and find the modes."}, "notes": ["VASP calculated the vibrations at Γ from displacements in AM05, for the relaxed crystal."], "values": {"lowest_optical_vibration_at_Γ_in_cm⁻¹": 67, "highest_vibration_at_Γ_without_the_longitudinal_shift_in_cm⁻¹": 884}, "structure": {"cell": {"a": 6.676, "b": 7.266, "c": 8.35, "beta": 125.42}, "sites": [["La", "4e", 0.178, 0.1554, 0.2793], ["V", "4e", 0.3129, 0.6643, 0.199], ["O", "4e", 0.1108, 0.6559, 0.614], ["O", "4e", 0.1781, 0.0026, 0.7534], ["O", "4e", 0.3454, 0.6037, 0.0193], ["O", "4e", 0.3908, 0.2194, 0.118]], "relaxed_in": "AM05", "starting_structure": "a measured one from the Crystallography Open Database"}, "notes_on_the_results": {"notes": ["Optical vibrations at Γ in cm⁻¹, each with the element that has the largest share of its kinetic energy: 67 (72% La), 68 (77% La), 78 (79% La), 86 (61% La), 88 (75% La), 97 (50% O), 98 (75% La), 102 (89% La), 112 (75% La), 118 (65% O), 124 (74% La), 127 (56% O), 134 (47% O), 139 (78% O), 146 (50% O), 149 (47% O), 150 (62% O), 152 (89% O), 160 (37% O), 161 (42% O), 164 (51% O), 179 (50% O), 185 (82% O), 190 (81% O), 192 (57% O), 212 (86% O), 220 (88% O), 220 (75% O), 220 (70% O), 231 (81% O), 242 (79% O), 245 (97% O), 249 (94% O), 280 (88% O), 289 (93% O), 296 (83% O), 301 (94% O), 318 (95% O), 320 (86% O), 337 (95% O), 341 (87% O), 355 (95% O), 355 (95% O), 373 (95% O), 378 (87% O), 381 (89% O), 389 (89% O), 413 (79% O), 417 (94% O), 421 (71% O), 426 (77% O), 426 (94% O), 468 (81% O), 769 (65% O), 769 (67% O), 777 (64% O), 787 (66% O), 792 (64% O), 793 (68% O), 809 (70% O), 822 (71% O), 830 (69% O), 835 (78% O), 838 (69% O), 852 (98% O), 855 (85% O), 867 (97% O), 871 (84% O), 884 (78% O). In a polar crystal these are the transverse frequencies.", "Each element's frequency in cm⁻¹, if one of its atoms moved in every primitive cell, all in step, with the other atoms held, as a root mean square over sites and directions: La 123, V 509 and O 482. The root mean square of all the frequencies at Γ, with the three acoustic ones as zero, is 448 cm⁻¹."]}, "run_times": {"this_calculation": ["VASP, AM05 forces in one displaced cell for Γ phonons, 36 runs (24 atoms, 36 k-points): 3.8 to 13 min each on 16 vCPUs, summing to 4.2 h."]}}